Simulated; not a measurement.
{"formula": "La2Rh3Sn5", "space_group": "Ibam", "property": "magnetic moments under pressure", "method": {"name": "r²SCAN, from cells of slightly less and more volume with the shape and atoms relaxed, at 0 K", "program": "dft", "known_error": "In our tests of r²SCAN on three strongly magnetic metals, the net moment's fall with pressure was within 12% of the measured one in two of them, but three times too small in YFe₂, and in 29 crystals whose d ln m/d ln V was 1 or more, another meta-GGA found no magnetic order in half, and typically differed by a factor of two in the rest."}, "notes": ["The values leave out spin–orbit coupling."], "caution": "The crystal's structure or ground state is in some doubt; see the notes after the results.", "structure": {"cell": {"a": 10.927, "b": 12.909, "c": 6.456}, "sites": [["La", "8j", 0.2295, 0.3579, 0], ["Rh", "4a", 0, 0, 0.25], ["Rh", "8j", 0.1075, 0.6399, 0], ["Sn", "4b", 0.5, 0, 0.25], ["Sn", "8g", 0, 0.225, 0.25], ["Sn", "8j", 0.1642, 0.0891, 0]], "relaxed_in": "r²SCAN", "starting_structure": "a measured one from the Crystallography Open Database"}, "values": {"log_moment_slope_with_log_volume": null, "hydrostatic_bulk_modulus_GPa": 101}, "ground_state": {"method": "r²SCAN", "program": "dft", "energy_above_hull_meV_per_atom": 0, "magnetic_order": "antiferromagnetic", "kind_of_order_is_decided_in_this_method": false}, "notes_on_the_results": {"notes": ["With 2% less and more volume (steps of 0.02 in ln V), and the shape and atoms relaxed, in the same magnetic order, the pressure changes by +2.12 and −1.93 GPa, which is a bulk modulus of 101 GPa. Each 1% of volume changes a by 0.28%, b by 0.22% and c by 0.50%.", "The moments are too weak for a slope, at 0.038 μB per atom. From the squeezed cell to the stretched one, the integral of the spin density's size is 0.036, 0.038 and 0.039 μB per atom.", "The remaining notes are on the crystal's structure and ground state.", "Learned potentials relaxed some other structures of this formula and put them higher, and DFT didn't calculate them, so one may still be lower.", "The magnetic order is undecided, since the lowest states are too close to rank with confidence. DFT often gives a metal weak moments that the real one lacks, so this one's may not be real."]}, "run_times": {"this_property": ["r²SCAN relaxation in a fixed cell, 7 runs (40 atoms, 108 k-points, spin-polarised): from 2.9 min (3 steps) to 4.6 min (4 steps) on 16 vCPUs, summing to 26 min."]}}